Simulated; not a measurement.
{"formula": "Ba3SbO", "space_group": "Pm-3m", "property": "relaxed structure and formation energy", "method": {"name": "r²SCAN+rVV10", "program": "dft"}, "notes": ["A learned potential took the relaxation's first steps, and DFT finished it. No distortion of lower symmetry was looked for, except any that an order of spins or orbitals brings, so the crystal may be unstable against one.", "The values with spin–orbit coupling rest on a further run, with no atom moved. All the others leave it out.", "The hull is built from a list of measured and predicted phases of these elements, in the same method. Most of those were relaxed by a learned potential and then loosely by DFT, which in a few left the potential's cell as it was.", "The states at the Fermi level are averaged over about 0.1 eV.", "The formation energy is relative to bcc Ba, rhombohedral Sb and O₂ molecules."], "values": {"formation_energy_eV_per_atom": -1.807, "energy_above_hull_meV_per_atom": 29, "cohesive_energy_eV_per_atom": 4.27, "band_gap_eV": 0.0, "states_at_fermi_level_per_eV_per_atom": 0.51, "unenhanced_sommerfeld_coefficient_mJ_per_K2_per_mol_of_atoms": 1.21, "density_g_per_cm3": 5.89, "volume_Å3_per_atom": 30.97, "magnetic_order": "none", "formation_energy_with_spin_orbit_eV_per_atom": -1.807, "band_gap_with_spin_orbit_eV": 0.0, "states_at_fermi_level_with_spin_orbit_per_eV_per_atom": 0.51, "dimensions_of_bonding": 3, "is_polar": false, "nearest_neighbours_Å": {"Ba–O": 2.69, "Ba–Sb": 3.8}, "neighbours": {"Ba": "2 O at 2.69 Å (180° apart), 8 Ba at 3.80 Å and 4 Sb at 3.80 Å", "Sb": "12 Ba at 3.80 Å [cuboctahedron]", "O": "6 Ba at 2.69 Å [OBa₆ octahedron]"}, "lowest_mixture_of_other_formulas": [{"formula": "Ba4Sb2O", "space_group": "I4mm", "share_of_atoms": 0.7, "formation_energy_eV_per_atom": -1.814, "structure_is_by_analogy": true}, {"formula": "BaO", "space_group": "Fm-3m", "share_of_atoms": 0.2, "formation_energy_eV_per_atom": -2.831, "structure_is_from": "the Materials Project"}, {"formula": "Ba", "share_of_atoms": 0.1}], "energy_above_that_mixture_meV_per_atom": 29}, "structure": {"cell": {"a": 5.37}, "sites": [["Ba", "3c", 0, 0.5, 0.5], ["Sb", "1a", 0, 0, 0], ["O", "1b", 0.5, 0.5, 0.5]], "relaxed_in": "r²SCAN+rVV10", "before_relaxation": {"source": "a calculated one from the Alexandria database", "space_group": "Pm-3m", "cell": {"a": 5.462}, "sites": [["Ba", "3c", 0, 0.5, 0.5], ["Sb", "1a", 0, 0, 0], ["O", "1b", 0.5, 0.5, 0.5]]}}, "notes_on_the_results": {"notes": ["Another structure of this formula, one from Alexandria in space group C2/m, lies 23 meV per atom above the crystal.", "No moments survive from a start with parallel spins."], "on_the_method": {"known_error": "On compounds with a large volume per atom in our tests, it missed measured formation enthalpies by 0.06 eV per atom and volumes by 1.7% on average. Its competing phases and elements may have used any of our builds. Put on one zero, their energies agreed within 0.13 meV per atom in nine of ten, but about one magnetic run in fifty ended in another state."}}, "run_times": {"relaxation_and_ground_state": ["The learned potential PET-MAD, first guess at the structure, which DFT may not use (5 atoms): 12 s on 4 vCPUs (AMD EPYC).", "r²SCAN+rVV10 single point, 4 runs (5 atoms): from 7 s (256 k-points, light settings) to 9 s (256 k-points, spin-polarised, light settings) on 4 vCPUs (AMD EPYC), summing to 33 s.", "r²SCAN+rVV10 relaxation (5 atoms, 256 k-points, 4 steps): 8 s on 4 vCPUs (AMD EPYC).", "r²SCAN+rVV10 single point with band energies (5 atoms, 500 k-points, bands at 68 k-points): 16 s on 4 vCPUs (AMD EPYC).", "r²SCAN+rVV10 single point with density of states (5 atoms, 128 k-points, 1,024-point k-mesh for the density of states): 13 s on 4 vCPUs (AMD EPYC).", "r²SCAN+rVV10+SOC single point with density of states (5 atoms, 128 k-points, 1,024-point k-mesh for the density of states): 10 s on 16 vCPUs (AMD EPYC).", "Together these used 8.1 vCPU-minutes."]}}